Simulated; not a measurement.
{"reaction": "SnFCl3 → SnFCl2 + Cl", "what": "Loss of Cl from trichlorofluorotin as a radical, in the gas", "about": "Each species is calculated as one uncharged molecule in vacuum, in its lowest form found, whatever its form in a real solid, liquid or vapour. Molecules are chosen to fill series, and some have never been made.", "series": ["Loss of Cl from MFCl3 as a radical, in the gas", "Loss of X from SnFX3 as a radical, in the gas", "Loss of Cl from SnCl3Z as a radical, in the gas", "Loss of Cl from SnClₙF₄₋ₙ as a radical, in the gas"], "method": {"program": "The DFT code, in Gaussian basis sets, with all electrons and scalar relativity (X2C).", "structures": "Shapes, conformers and spins were searched with the learned potential OrbMol-v2. The lowest few of each spin were then relaxed in PBE0-D3(BJ), which also gave the harmonic vibrations. That used x2c-TZVPPall on C and H, and the energies' basis on other atoms.", "energies": "Single points on those structures, each with a search for lower electronic states, in x2c-TZVPPall (quadruple zeta from K on) with added diffuse functions, and with no counterpoise correction. Open shells are unrestricted, and so is a singlet where that lowers it. Each species has the spin that is lowest in ωB97M-V, which is the main method. ωB97M(2) is a double hybrid.", "CCSD(T)": "On restricted Hartree–Fock orbitals, in x2c-TZVPPall, plus MP2's change on going to x2c-QZVPPall with added diffuse functions. Hf to Hg instead have cc-pwCVTZ-PP and cc-pwCVQZ-PP, with core potentials. The valence is correlated, with any shells just under it, and the rest is frozen. It isn't extrapolated to a complete basis.", "thermal_terms": "An ideal gas at 1 bar, of rigid rotors with PBE0-D3(BJ)'s unscaled harmonic vibrations. The entropy of modes under about 100 cm⁻¹ is damped by Grimme's formula. Only one conformer counts, so entropies and free energies of floppy molecules are rough. All the methods share these terms, and the spin–orbit shift.", "charges_and_bond_orders": "Intrinsic charges and spin populations come from the DFT code's own form of intrinsic atomic orbitals, and bond orders are Wiberg–Mayer indices in similar orbitals.", "spin_orbit_coupling": "Its shift is that of self-consistent two-component PBE0, in a triple-zeta basis with spin–orbit core potentials on heavy atoms. A light degenerate radical has its first-order lowering instead, and a free F, Cl or Br atom has its hydride's shift plus that lowering (an atom's from the DFT code's built-in PBE atom)."}, "check_against_measurements": "On 36 measured main-group bond enthalpies (nearly all to H, halogens or alkyls, and none of them to Ga or In), ωB97M-V is off by a mean of 10 kJ/mol (3.1%), and passes the marks that were set beforehand. Its changes between like molecules are 18% off, and 40 of the 40 clear ones have the right sign. The other methods' mean errors are PBE0-D3(BJ) 4.7% on 39, r²SCAN-D4 5.4% on 39, ωB97M(2) 3.3%, CCSD(T) 3.3% on 38. Cases that the two ωB97M functionals were probably fitted to don't count for those.", "check_of_the_search": "Of 139 random reactions that were searched again, with 2.5 times the effort and other random starts, 0 of 263 species and 2 of 32 saddles came out over 4 kJ/mol lower. The largest fall in a barrier was 41 kJ/mol (13%). The reaction enthalpies moved by a mean of 0.1 kJ/mol (0.04%). That leaves out 1 whose repeat hadn't ended.", "products_less_reactants": {"enthalpy_at_298_K_kJ_per_mol": {"ωB97M-V": 349.9, "PBE0-D3(BJ)": 342.9, "r²SCAN-D4": 341.9, "ωB97M(2)": 352.8, "CCSD(T)": 348.3}, "agreement": "The 5 values agree on its sign. They span 11 kJ/mol, or 3% of ωB97M-V's.", "its_parts_kJ_per_mol": {"ωB97M-V electronic energy": 356.2, "spin–orbit shift": -3.8, "PBE0-D3(BJ) zero-point energy": -4.7, "heating to 298 K": 2.1}, "PBE0-D3(BJ)_entropy_at_298_K_J_per_mol_K": 146, "ωB97M-V_Gibbs_energy_at_1_bar_kJ_per_mol": {"298 K": 306, "500 K": 276, "700 K": 246}, "D3(BJ)_dispersion's_part_of_PBE0's_value_kJ_per_mol": 5.9}, "the_broken_bond_in_PBE0-D3(BJ)": {"ligand": "Cl", "distances_Å": {"Sn–Cl": 2.282}, "bond_order": 0.88, "relaxed_force_constant_N_per_m": 259, "ligand's_intrinsic_charge_e": -0.32, "ligand's_Bader_charge_e": -0.51, "electronic_energy_to_part_the_unrelaxed_fragments_kJ_per_mol": 352, "their_relaxation_afterwards_kJ_per_mol": {"the rest": -4, "the ligand": 0}}, "ceilings_on_the_rate": {"method": "A rough ceiling, as no path was searched: the equilibrium constant, times the rate at which the two products would rejoin if every collision of hard spheres 5 Å across did so, and at most kT/h. A barrier to rejoining, a change of spin or the need to line up makes the real rate lower, perhaps by powers of ten. It's the forward rate alone, in the high-pressure limit, so a small molecule at a reactor's pressure can be far slower, and a surface far faster. The rates aren't checked against measurements, and an error of 10 kJ/mol changes one 8-fold at 300 °C. The methods share their entropies, whose error can be tenfold too, and isn't in the spread.", "200 °C": {"log10_of_the_rate_per_s": {"ωB97M-V": -21.1, "PBE0-D3(BJ)": -20.3, "r²SCAN-D4": -20.2, "ωB97M(2)": -21.4, "CCSD(T)": -20.9}, "spread_across_methods_in_powers_of_ten": 1.2, "in_ωB97M-V": {"set_by": "the products' parting", "ΔH_kJ_per_mol": 350, "log10_of_the_prefactor_of_exp(−ΔH/RT)_per_s": 17.5}}, "300 °C": {"log10_of_the_rate_per_s": {"ωB97M-V": -14.4, "PBE0-D3(BJ)": -13.7, "r²SCAN-D4": -13.6, "ωB97M(2)": -14.6, "CCSD(T)": -14.2}, "spread_across_methods_in_powers_of_ten": 1.0, "in_ωB97M-V": {"set_by": "the products' parting", "ΔH_kJ_per_mol": 350, "log10_of_the_prefactor_of_exp(−ΔH/RT)_per_s": 17.5}}, "400 °C": {"log10_of_the_rate_per_s": {"ωB97M-V": -9.6, "PBE0-D3(BJ)": -9.1, "r²SCAN-D4": -9.0, "ωB97M(2)": -9.9, "CCSD(T)": -9.5}, "spread_across_methods_in_powers_of_ten": 0.8, "in_ωB97M-V": {"set_by": "the products' parting", "ΔH_kJ_per_mol": 350, "log10_of_the_prefactor_of_exp(−ΔH/RT)_per_s": 17.5}}}, "species": [{"species": "SnFCl3", "name": "trichlorofluorotin", "formula": "Cl3FSn", "spin": "singlet", "starts_relaxed": {"by the learned potential": 16, "by DFT, until clearly higher": 3}, "in_PBE0-D3(BJ)": {"bonds_to_the_centre": [{"ligand": "F", "count": 1, "distances_Å": {"Sn–F": 1.894}, "bond_order": 0.61, "relaxed_force_constant_N_per_m": 410, "ligand's_intrinsic_charge_e": -0.57}, {"ligand": "Cl", "count": 3, "distances_Å": {"Sn–Cl": 2.281}, "bond_order": 0.88, "relaxed_force_constant_N_per_m": 259, "ligand's_intrinsic_charge_e": -0.32}], "angles_degrees": {"Cl–Sn–Cl": [112], "Cl–Sn–F": [107]}, "centre's_charge_e": {"intrinsic": 1.54, "Bader": 2.23}, "dipole_moment_D": 1.15, "highest_filled_level_eV": -9.95, "orbital_gap_eV": 6.73, "zero_point_energy_kJ_per_mol": 14.8, "entropy_at_298_K_J_per_mol_K": 366, "strongest_harmonic_infrared_bands_[cm⁻¹,km/mol]": [[122, 7], [155, 44], [377, 5], [412, 140], [652, 75]], "atoms_Å": "Sn 0.000 0.000 0.000; F 0.450 -1.837 0.103; Cl 0.116 0.602 -2.197; Cl 1.516 1.141 1.267; Cl -2.116 0.225 0.821"}}, {"species": "SnFCl2", "name": "dichlorofluorotin", "formula": "Cl2FSn", "spin": "doublet", "⟨S²⟩_in_ωB97M-V": 0.755, "starts_relaxed": {"by the learned potential": 16, "by DFT, until clearly higher": 3}, "in_PBE0-D3(BJ)": {"bonds_to_the_centre": [{"ligand": "F", "count": 1, "distances_Å": {"Sn–F": 1.917}, "bond_order": 0.64, "relaxed_force_constant_N_per_m": 360, "ligand's_intrinsic_charge_e": -0.57}, {"ligand": "Cl", "count": 2, "distances_Å": {"Sn–Cl": 2.327}, "bond_order": 0.91, "relaxed_force_constant_N_per_m": 208, "ligand's_intrinsic_charge_e": -0.33}], "angles_degrees": {"Cl–Sn–Cl": [110], "Cl–Sn–F": [105]}, "centre's_charge_e": {"intrinsic": 1.23, "Bader": 1.74}, "centre's_intrinsic_spin_population": 0.61, "dipole_moment_D": 2.4, "highest_filled_level_eV": -7.99, "orbital_gap_eV": 2.8, "zero_point_energy_kJ_per_mol": 10.2, "entropy_at_298_K_J_per_mol_K": 347, "strongest_harmonic_infrared_bands_[cm⁻¹,km/mol]": [[138, 20], [351, 22], [371, 78], [611, 85]], "atoms_Å": "Sn 0.000 0.000 0.000; F -0.152 1.473 -1.217; Cl -1.334 0.565 1.821; Cl 2.238 -0.044 0.636"}}, {"species": "Cl", "name": "chlorine atom", "formula": "Cl", "smiles": "[Cl]", "spin": "doublet", "⟨S²⟩_in_ωB97M-V": 0.752}], "run_times": ["search over shapes, conformers and spins, with the learned potential OrbMol-v2, 2 runs (4 to 5 atoms): 13 to 24 s each on 4 vCPUs (AMD EPYC).", "PBE0-D3(BJ) relaxations and vibrations, in the DFT code, 3 runs (1 to 5 atoms): 5 to 294 s each on 4 vCPUs (AMD EPYC, Intel Xeon).", "single points in four functionals, with PBE0's charges and bond orders, in the DFT code, 3 runs (1 to 5 atoms): 7 to 59 s each on 4 vCPUs (AMD EPYC, Intel Xeon).", "PBE0 single points without and with spin–orbit coupling, in the DFT code, 3 runs (2 to 5 atoms): 3 to 32 s each on 4 vCPUs (AMD EPYC).", "CCSD(T) in a triple-zeta basis, and MP2 in a quadruple-zeta one, in the DFT code, 2 runs (4 to 5 atoms): 27 to 43 s each on 8 vCPUs (AMD EPYC).", "CCSD(T) in a triple-zeta basis, and MP2 in a quadruple-zeta one, in the DFT code (1 atoms): 4 s on 4 vCPUs (AMD EPYC).", "PBE0-D3(BJ) single points of the two unrelaxed fragments, in the DFT code (4 atoms): 8 s on 4 vCPUs (AMD EPYC)."]}